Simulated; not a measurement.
{"formula": "ZrMn2Al5", "space_group": "I4/mmm", "property": "magnetic ground state among collinear orders", "method": {"name": "r²SCAN", "program": "dft", "known_error": "On metals of V to Ni other than oxides and halides in our tests, it told rightly whether a magnet has a net moment or is an antiferromagnet in 82 of 96, made strong magnets' net moments 14% too large on average, and gave moments to 13 of 22 that have no magnetic order. Its competing phases and elements may have used any of our builds. Put on one zero, their energies agreed within 0.13 meV per atom in nine of ten, but about one magnetic run in fifty ended in another state."}, "notes": ["The moments are spins alone, and a site's is that within a sphere whose radius is about 0.4 of its atom's shortest bond.", "A label such as Al2 counts that element's sites, in the structure's order.", "Moments that are too large can reverse the polarisation's sign, as they do in iron.", "In our tests r²SCAN made most magnetic metals' net moments too large, a few by over half. A weak moment can be several times too large, and even a large one may not be real."], "caution": "Some of these results are doubtful; see the notes after them.", "values": {"magnetic_order": "ferromagnetic", "kind_of_order_is_decided_in_this_method": true, "net_moment_μB_per_formula_unit": 5.59, "magnetisation_T": 0.53, "site_moments_μB": {"Mn": 2.93, "Al2": -0.07}, "spin_polarisation_at_fermi_level_percent": -35, "list_of_orders": [{"order": "parallel spins", "energy_meV_per_magnetic_atom": 0}, {"order": "spins opposed in none of the Mn–Mn pairs at 2.82 Å, none at 3.97 Å and all at 7.55 Å", "energy_meV_per_magnetic_atom": 11.1}, {"order": "spins opposed in 1/4 of the Mn–Mn pairs at 2.82 Å, half at 3.97 Å and none at 7.55 Å", "energy_meV_per_magnetic_atom": 96}, {"order": "spins opposed in half of the Mn–Mn pairs at 2.82 Å, half at 3.97 Å and all at 7.55 Å", "energy_meV_per_magnetic_atom": 144}, {"order": "spins opposed in all of the Mn–Mn pairs at 2.82 Å, none at 3.97 Å and none at 7.55 Å", "energy_meV_per_magnetic_atom": 328}]}, "structure": {"cell": {"a": 3.973, "c": 15.551}, "sites": [["Zr", "2a", 0, 0, 0], ["Mn", "4e", 0, 0, 0.2428], ["Al", "2b", 0, 0, 0.5], ["Al", "8g", 0, 0.5, 0.1385]], "relaxed_in": "r²SCAN", "starting_structure": "a calculated one from the Open Quantum Materials Database"}, "ground_state": {"method": "r²SCAN", "program": "dft", "energy_above_hull_meV_per_atom": 0}, "notes_on_the_results": {"notes": ["By their coarse meshes of k-points, the list's energies can be several meV off.", "The polarisation is averaged over about 0.1 eV, and is negative since it favours the minority spin.", "This is the lowest state found from 11 collinear starts. The list's distances and energies, per Mn, are from rougher runs with fewer k-points, on the structure relaxed from parallel spins. With the two compared states relaxed and with the full k-points, the best other state lies 13.8 meV per Mn higher. The list leaves out further states, from +173 up."]}}